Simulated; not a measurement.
{"material": "amorphous Si₃₄Se₆₆", "nominal_atomic_percent": {"Se": 66.0, "Si": 34.0}, "how_its_cells_were_made": "A learned potential (a NEP) cooled 6 melts of about 100 atoms (starting temperature 1200 K) at 0.7 K/ps, under 0.3 GPa, and another, PET-MAD, annealed them. VASP, in r²SCAN+rVV10 without spin, then relaxed each glass's atoms and volume at 0 K. The melts were cooled under a load, which was chosen to bring six trial glasses near their measured densities. So fast a quench leaves more disorder than a real glass has, and the composition may really crystallise or unmix.", "cell": "Number 6 of 6. One cell's values scatter about the glass's.", "atoms_in_the_cell": {"Se": 66, "Si": 34}, "structure": {"method": "A learned potential's quench, last relaxed in r²SCAN+rVV10 by our DFT code.", "cubic_cell_side_angstrom": 14.725, "positions_angstrom": {"Se": [[10.48, 10.52, 9.75], [4.82, 12.66, 7.65], [10.28, 2.45, 9.48], [14.04, 12.88, 5.51], [11.55, 13.68, 11.66], [8.42, 9.82, 2.33], [11.31, 2.21, 13.17], [5.99, 7.22, 2.97], [8.46, 11.86, 6.52], [12.35, 2.35, 2.89], [8.22, 13.18, 9.94], [6.01, 4.23, 0.94], [11.87, 8.76, 1.01], [2.32, 11.48, 10.41], [0.64, 4.54, 2.16], [0.06, 7.58, 7.04], [3.09, 11.34, 0.25], [2.75, 4.7, 13.62], [3.56, 8.03, 8.42], [0.16, 12.72, 2.11], [11.36, 11.8, 3.25], [8.12, 3.95, 12.15], [8.8, 5.92, 8.9], [3.02, 1.68, 0.79], [3.03, 7.19, 5.02], [14.65, 8.45, 10.29], [13.15, 1.42, 6.91], [14.43, 2.45, 14.25], [5.93, 0.94, 2.68], [2.17, 1.2, 7.18], [8.95, 2.67, 0.98], [3.18, 13.3, 4.44], [0.22, 4.14, 5.72], [14.36, 10.75, 12.94], [11.92, 9.46, 6.35], [6.72, 12.6, 0.85], [0.04, 3.69, 9.49], [0.88, 1.17, 3.78], [11.14, 14.22, 0.62], [3.37, 2.34, 10.46], [6.61, 2.8, 8.78], [3.25, 4.45, 7.49], [6.37, 6.17, 6.55], [12.27, 6.6, 4.21], [14.58, 9.52, 3.57], [5.62, 12.35, 12.26], [7.6, 3.87, 4.4], [12.01, 5.09, 0.4], [14.37, 6.95, 13.77], [0.54, 0.14, 10.42], [6.9, 9.71, 8.74], [2.6, 7.66, 1.35], [2.72, 8.29, 12.58], [1.7, 10.66, 6.58], [9.17, 11.31, 13.18], [11.62, 5.19, 11.25], [8.76, 7.73, 5.47], [8.14, 0.28, 12.96], [9.4, 0.63, 3.79], [11.95, 5.12, 7.39], [3.92, 4.07, 3.68], [5.78, 9.13, 14.39], [13.73, 11.93, 9.2], [9.32, 6.12, 2.09], [5.38, 5.58, 10.51], [5.27, 10.22, 5.19]], "Si": [[13.65, 8.42, 5.31], [10.77, 8.39, 4.7], [1.46, 1.85, 9.29], [7.52, 12.86, 13.44], [1.17, 13.07, 8.91], [10.4, 0.12, 13.27], [5.28, 11.39, 14.3], [10.69, 4.7, 9.22], [8.56, 11.26, 8.73], [9.87, 12.21, 11.17], [10.66, 9.7, 2.74], [7.88, 2.12, 2.93], [0.95, 13.64, 4.08], [4.67, 2.71, 1.99], [13.65, 3.58, 7.53], [11.49, 6.71, 1.91], [13.46, 3.54, 1.3], [10.52, 1.32, 1.9], [10.25, 3.38, 11.57], [1.58, 3.4, 0.4], [3.55, 9.16, 14.64], [8.17, 7.73, 3.25], [4.59, 3.84, 9.2], [5.99, 4.92, 3.16], [1.87, 6.71, 14.12], [4.27, 6.42, 6.88], [3.65, 11.65, 5.97], [2.2, 8.45, 6.69], [0.23, 10.77, 10.61], [7.35, 4.53, 10.04], [13.61, 11.62, 3.65], [6.35, 11.08, 6.99], [0.29, 8.68, 12.47], [0.43, 1.87, 5.89]]}}, "density": {"method": "The volume that VASP's r²SCAN+rVV10 gave after the learned potential's quench.", "known_error": "It was about 4% under the measured density in 32 chalcogenide glasses and films.", "g_per_cm3": 3.21}, "thermal_conductivity": {"method": "Calculated by the harmonic theory of Allen and Feldman, in r²SCAN+rVV10 without spin, by our plane-wave PAW DFT code. That relaxed the cell's atoms again at its volume, to 0.003 eV/Å, and found its force constants by perturbation theory, at 300 eV and Γ. They were interpolated to 4×4×4 wavevectors, with the long-ranged forces of the Born charges. A mode's diffusivity sums its couplings to the others by the heat flux, and we gave that sum's delta function a Gaussian's standard deviation of 0.5 meV, which is four spacings of the lower half of the modes. The modes have Bose–Einstein statistics, and the structure is frozen at every temperature. Anharmonicity, the long free paths of sound waves, any electrons' heat and a film's interfaces are left out.", "known_error": "It usually reads low, and it failed its check on changes. For about 35 chalcogenide glasses and films at room temperature, it gave a median of about 0.75 of the measured value, and 0.6 to 1.15 for eight in ten. Most bulk selenides read about 0.7, as did Ge₂Sb₂Te₅, the best-measured film, while one laboratory's films and two Te-rich glasses mostly read high. It followed the changes among bulk Ge–Ga–Se glasses, but among like tellurides it did worse than assuming none. Other temperatures are unchecked, and many such glasses soften or crystallise below 600 K.", "at_300_k_w_per_m_k": 0.151, "along_x_y_and_z_at_300_k_w_per_m_k": [0.211, 0.143, 0.0992], "by_temperature_w_per_m_k": {"100 K": 0.117, "150 K": 0.131, "200 K": 0.141, "250 K": 0.147, "300 K": 0.151, "400 K": 0.156, "500 K": 0.158, "600 K": 0.159}}, "dielectric_response": {"method": "Perturbation theory in r²SCAN+rVV10 by our DFT code, on one shifted k-point, with the ions' part from the harmonic modes at Γ. One soft mode can dominate that part in a cell.", "known_error": "These weren't checked against measurements, and defect levels in a quenched cell's gap can inflate them. In 99 chalcogenide cells the electronic constant was a median 6% above that of a method in VASP, and the static one 9%.", "electronic_dielectric_constant": 4.55, "static_dielectric_constant": 6.03, "mean_born_charges_e": {"Se": -1.09, "Si": 2.12}}, "run_times": ["r²SCAN+rVV10 relaxation, perturbation theory with a field and Allen–Feldman sums in our DFT code (100 atoms): 949 s on 16 vCPUs (AMD EPYC)."]}